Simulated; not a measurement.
{"formula": "Nb3Se5Cl7", "space_group": "P2_1/m", "property": "the gap and the moments in HISS, a hybrid with two range separations", "method": {"name": "a middle-range hybrid, starting from the crystal as relaxed in r²SCAN+rVV10", "program": "dft", "run_in": "HISS", "in_general": "HISS has exact exchange only at middle range (Lucero et al., 2012). Spin–orbit coupling and zero-point motion are left out. Allowing for those, in our tests it usually beat HSE06 in main-group semiconductors above 1.5 eV (tetrahedral ones mostly within 0.3), copper and silver halides, and wide-gap ionic crystals, though there it stays too narrow. Narrower gaps were too wide, and transition-metal oxides' by up to 3 eV. The DFT code gives the levels and the moments, and our own scripts find the band edges among them.", "caveats": ["The authors of HISS fitted its three parameters partly to the band gaps of a small set of solids, and this crystal may have been among them."]}, "notes": ["The DFT code calculated the crystal as relaxed in r²SCAN+rVV10, with no atom moved, in HISS, which has exact exchange only at middle range, on PBE: at most 36%, where two electrons are 0.8 Å apart, and none where they meet or are far apart."], "structure": {"cell": {"a": 7.62, "b": 12.661, "c": 8.093, "beta": 106.88}, "sites": [["Nb", "2e", 0.0958, 0.25, 0.018], ["Nb", "4f", 0.4769, 0.1096, 0.4405], ["Se", "2e", 0.0719, 0.25, 0.7322], ["Se", "4f", 0.2112, 0.5298, 0.3728], ["Se", "4f", 0.3131, 0.026, 0.6548], ["Cl", "2e", 0.2103, 0.25, 0.3713], ["Cl", "2e", 0.5547, 0.25, 0.6833], ["Cl", "2e", 0.6754, 0.25, 0.3525], ["Cl", "4f", 0.1078, 0.6171, 0.9613], ["Cl", "4f", 0.3526, 0.1169, 0.0984]], "relaxed_in": "r²SCAN+rVV10", "starting_structure": "a measured one from the Crystallography Open Database"}, "values": {"band_gap_by_HISS_in_eV": 2.45, "excess_of_the_least_direct_gap_over_the_band_gap_by_HISS_in_eV": 0}, "notes_on_the_results": {"notes": ["Band gap (HISS): 2.45 eV, direct, at the zone-boundary point k = (0.5, 0, −0.5). The valence bands are as high at the zone-boundary point k = (0.5, 0, 0), to within 0.01 eV. r²SCAN+rVV10's own gap is 1.25 eV, from the zone-boundary point k = (0.5, 0, 0) to the zone-boundary point k = (0, 0, 0.5), and its least direct gap is 1.29 eV. Here k is in the reciprocal axes of the conventional cell."]}, "run_times": {"this_calculation": ["HISS single point with band energies (30 atoms, 12 k-points, bands at 7 k-points): 7.2 min on 32 vCPUs (AMD EPYC)."]}}